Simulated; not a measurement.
{"formula": "CaBi2SnO8", "space_group": "Cmmm", "property": "effective masses", "method": {"name": "r²SCAN without spin–orbit coupling or phonons, as the bare bands' conductivity masses, averaged over each edge's carriers at 300 K", "program": "The DFT code and BoltzTraP2 26.3.1", "known_error": "Our tests don't cover masses that fail their checks, or that are from a gap under 0.1 eV."}, "notes": ["Carrier masses, by BoltzTraP2 on the DFT code's bands in r²SCAN without spin–orbit coupling, whose gap is 0.07 eV. They are averaged over the carriers in all of a band edge's valleys at 300 K, with one relaxation time. The figures in these notes are only a guide, and aren't given as values.", "The remaining notes are on the crystal's structure and ground state.", "The ground state's two gaps alone don't show whether spin–orbit coupling has inverted the bands.", "The gap of an oxide of Zn, Cd, In or tetravalent Sn in r²SCAN is often half the real one."], "caution": "Some of these results are doubtful; see the notes after them.", "structure": {"cell": {"a": 6.79, "b": 7.122, "c": 6.729}, "sites": [["Ca", "2a", 0, 0, 0], ["Bi", "4l", 0, 0.5, 0.2515], ["Sn", "2d", 0, 0, 0.5], ["O", "4i", 0, 0.3181, 0], ["O", "4j", 0, 0.3016, 0.5], ["O", "8o", 0.1976, 0, 0.2716]], "relaxed_in": "r²SCAN", "starting_structure": "a calculated one from the Alexandria database"}, "values": {"electron_mass_mₑ": null, "hole_mass_mₑ": null}, "ground_state": {"method": "r²SCAN", "program": "dft", "energy_above_hull_meV_per_atom": 71, "magnetic_order": "none"}, "notes_on_the_results": {"notes": ["Electrons, whose edge lies at Γ: 0.17 mₑ along a, 0.21 along c and 0.22 along b, with a harmonic mean of 0.20. Their density-of-states mass, with all bands and valleys, is 0.19 mₑ. At the edge's own wavevector, the next band lies 3.08 eV higher. Among the states within 0.1 eV of the edge, that vertical distance falls to about 2.95 eV.", "Holes, whose edge lies at Γ: 1.34 mₑ along a, 2.35 along c and 2.67 along b, with a harmonic mean of 1.94. Their density-of-states mass, with all bands and valleys, is 1.92 mₑ. At the edge's own wavevector, the next band lies 0.54 eV lower. Among the states within 0.1 eV of the edge, that vertical distance falls to about 0.39 eV.", "With a gap under 0.1 eV the masses are unsure, since a slight error in the levels could close it, or change a light mass greatly."]}, "run_times": {"this_property": ["r²SCAN single point with band energies (12 atoms, 256 k-points, bands at 64 k-points): 19 s on 4 vCPUs (AMD EPYC).", "r²SCAN single point with band energies, 5 runs (12 atoms, 256 k-points): from 8 s (bands at 73 k-points) to 12 s (bands at 320 k-points) on 16 vCPUs (AMD EPYC), summing to 50 s.", "BoltzTraP2, band interpolation and Boltzmann transport (12 atoms, 3 bands, 314 irreducible k-points): 14 s on 4 vCPUs (AMD EPYC).", "Together these used 16 vCPU-minutes."]}}